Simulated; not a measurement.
{"material": "amorphous Be₀.₆Tb₀.₄O₁.₂ on GaN", "family": "amorphous insulators on GaN and silicon carbide", "design": {"channel": "GaN", "host": "Be", "guest": "Tb", "share": 0.4, "nitrogen": 0}, "what": "one periodic stack of amorphous Be₀.₆Tb₀.₄O₁.₂ and GaN(0001), with two interfaces", "formula": "Be33Ga120Tb22H18N120O75", "method": "Quenched from the melt with the learned potential PET-MAD, and partly relaxed in r²SCAN (our DFT code) with the channel's inner planes held. The barriers use this stack's line-up, HSE06 edges for the channel, and dielectric-dependent PBE0 edges for the vibrating glass. The channel is two mirrored halves, whose backs are capped with hydrogen and face each other across a gap.", "check_against_measurements": {"summary": "Barriers for holes were compared with 18 photoemission values from three groups, mostly of simple oxides on GaN. A change of insulator within one group's values was 0.63 eV off, against 1.03 eV for predicting no change, but among the metal oxides alone it was hardly better than predicting no change. Barriers for electrons failed the same check (1.6 eV off, no better than no change), and oxynitrides, the interface's own dipole and the other properties are unchecked.", "properties": {"barrier for holes": {"bar": "missed, with an error in a change of 0.63 eV, where 0.5 was allowed and predicting no change gives 1.03", "least_change_taken_as_resolved": "0.65 eV"}}, "failed": {"barrier for electrons": "an error in a change of 1.63 eV, against a bar of 0.50 and 1.60 for predicting no change"}}, "known_limit": "Against 12 measured cases on GaN and SiC, ten of this method's conduction edges were within about 0.8 eV, as often high as low. MgO's was about 3 eV too low, and that of an oxide of Al and Ti 1.5 eV too high. So a change in the barrier for electrons between insulators was no better than predicting none. Where our DFT code holds a lanthanide's 4f shell in the core, it uses pslibrary's PAW files with an added f projector. That projector was set by agreement with VASP, so a repeat in VASP isn't wholly independent.", "caveats": ["The learned potential treated Tb as Y. DFT has Tb with its 4f shell in the core, so the edges leave out any 4f levels.", "By our own rule, a cell is partly crystallised if its cations' strongest Bragg peak is over half a perfect crystal's. Glassy ones have 0.15 to 0.4 of it, and some lie between.", "The hybrid's gaps of these glasses can miss those of real films by about 2 eV either way. Silica's is 9.9 eV against a measured 8.9 (Afanas'ev and Stesmans, 2000), and MgO's barriers on GaN are 2.3 eV for holes and 0.1 for electrons, against a measured 1.2 and 2.8 (Supardan and colleagues, 2019)."], "quench_ps": 13.8, "partly_crystallised": false, "strongest_bragg_peak_of_the_cations": 0.132, "barriers_ev": {"electrons": 2.137, "holes": 1.059}, "r2scan_gap_at_one_k_point_ev": 2.381, "largest_force_left_ev_angstrom": 0.076, "structure_from_learned_potential": {"lattice_angstrom": [[9.567, 5.524, 0.0], [-9.567, 5.524, 0.0], [0.0, 0.0, 44.587]], "sites_fractional": [["Ga", 0.998, 0.5004, 0.6312], ["Ga", 0.1642, 0.835, 0.6303], ["Ga", 0.0098, 0.0112, 0.6271], ["Ga", 0.1703, 0.3367, 0.629], ["Ga", 0.3359, 0.6665, 0.6277], ["Ga", 0.3377, 0.173, 0.6287], ["Ga", 0.5035, 0.5053, 0.6257], ["Ga", 0.6755, 0.8408, 0.6331], ["Ga", 0.4996, 0.9996, 0.6308], ["Ga", 0.6666, 0.3378, 0.627], ["Ga", 0.8349, 0.6691, 0.6265], ["Ga", 0.8312, 0.17, 0.6305], ["N", 0.1661, 0.6676, 0.6161], ["N", 0.3327, 0.0012, 0.6164], ["N", 0.1751, 0.1757, 0.6128], ["N", 0.3342, 0.5007, 0.6133], ["N", 0.5054, 0.8359, 0.6162], ["N", 0.5019, 0.3371, 0.613], ["N", 0.6706, 0.6751, 0.6147], ["N", 0.8376, 0.0064, 0.6157], ["N", 0.6646, 0.1679, 0.6153], ["N", 0.8361, 0.5018, 0.6139], ["N", 0.0018, 0.8384, 0.6143], ["N", 0.0006, 0.336, 0.6161], ["Ga", 0.166, 0.6664, 0.5717], ["Ga", 0.3332, 0.0, 0.5718], ["Ga", 0.1682, 0.1684, 0.5702], ["Ga", 0.3327, 0.4994, 0.5702], ["Ga", 0.5017, 0.834, 0.5719], ["Ga", 0.4998, 0.3333, 0.57], ["Ga", 0.6674, 0.6689, 0.5708], ["Ga", 0.8332, 0.0005, 0.5717], ["Ga", 0.6664, 0.1663, 0.5713], ["Ga", 0.8342, 0.4999, 0.5705], ["Ga", 0.0009, 0.8343, 0.5707], ["Ga", 1.0, 0.3336, 0.5718], ["N", 0.0, 0.5, 0.5567], ["N", 0.1667, 0.8333, 0.5567], ["N", 0.0, 0.0, 0.5567], ["N", 0.1667, 0.3333, 0.5567], ["N", 0.3333, 0.6667, 0.5567], ["N", 0.3333, 0.1667, 0.5567], ["N", 0.5, 0.5, 0.5567], ["N", 0.6667, 0.8333, 0.5567], ["N", 0.5, 0.0, 0.5567], ["N", 0.6667, 0.3333, 0.5567], ["N", 0.8333, 0.6667, 0.5567], ["N", 0.8333, 0.1667, 0.5567], ["Ga", 0.0, 0.5, 0.5128], ["Ga", 0.1667, 0.8333, 0.5128], ["Ga", 0.0, 0.0, 0.5128], ["Ga", 0.1667, 0.3333, 0.5128], ["Ga", 0.3333, 0.6667, 0.5128], ["Ga", 0.3333, 0.1667, 0.5128], ["Ga", 0.5, 0.5, 0.5128], ["Ga", 0.6667, 0.8333, 0.5128], ["Ga", 0.5, 0.0, 0.5128], ["Ga", 0.6667, 0.3333, 0.5128], ["Ga", 0.8333, 0.6667, 0.5128], ["Ga", 0.8333, 0.1667, 0.5128], ["N", 0.1667, 0.6667, 0.4984], ["N", 0.3333, 1.0, 0.4984], ["N", 0.1667, 0.1667, 0.4984], ["N", 0.3333, 0.5, 0.4984], ["N", 0.5, 0.8333, 0.4984], ["N", 0.5, 0.3333, 0.4984], ["N", 0.6667, 0.6667, 0.4984], ["N", 0.8333, 1.0, 0.4984], ["N", 0.6667, 0.1667, 0.4984], ["N", 0.8333, 0.5, 0.4984], ["N", 0.0, 0.8333, 0.4984], ["N", 1.0, 0.3333, 0.4984], ["Ga", 0.1667, 0.6667, 0.4545], ["Ga", 0.3333, 1.0, 0.4545], ["Ga", 0.1667, 0.1667, 0.4545], ["Ga", 0.3333, 0.5, 0.4545], ["Ga", 0.5, 0.8333, 0.4545], ["Ga", 0.5, 0.3333, 0.4545], ["Ga", 0.6667, 0.6667, 0.4545], ["Ga", 0.8333, 1.0, 0.4545], ["Ga", 0.6667, 0.1667, 0.4545], ["Ga", 0.8333, 0.5, 0.4545], ["Ga", 0.0, 0.8333, 0.4545], ["Ga", 1.0, 0.3333, 0.4545], ["N", 0.0, 0.5, 0.4402], ["N", 0.1667, 0.8333, 0.4402], ["N", 0.0, 0.0, 0.4402], ["N", 0.1667, 0.3333, 0.4402], ["N", 0.3333, 0.6667, 0.4402], ["N", 0.3333, 0.1667, 0.4402], ["N", 0.5, 0.5, 0.4402], ["N", 0.6667, 0.8333, 0.4402], ["N", 0.5, 0.0, 0.4402], ["N", 0.6667, 0.3333, 0.4402], ["N", 0.8333, 0.6667, 0.4402], ["N", 0.8333, 0.1667, 0.4402], ["Ga", 0.0, 0.5, 0.3963], ["Ga", 0.1667, 0.8333, 0.3963], ["Ga", 0.0, 0.0, 0.3963], ["Ga", 0.1667, 0.3333, 0.3963], ["Ga", 0.3333, 0.6667, 0.3963], ["Ga", 0.3333, 0.1667, 0.3963], ["Ga", 0.5, 0.5, 0.3963], ["Ga", 0.6667, 0.8333, 0.3963], ["Ga", 0.5, 0.0, 0.3963], ["Ga", 0.6667, 0.3333, 0.3963], ["Ga", 0.8333, 0.6667, 0.3963], ["Ga", 0.8333, 0.1667, 0.3963], ["N", 0.1667, 0.6667, 0.3819], ["N", 0.3333, 1.0, 0.3819], ["N", 0.1667, 0.1667, 0.3819], ["N", 0.3333, 0.5, 0.3819], ["N", 0.5, 0.8333, 0.3819], ["N", 0.5, 0.3333, 0.3819], ["N", 0.6667, 0.6667, 0.3819], ["N", 0.8333, 1.0, 0.3819], ["N", 0.6667, 0.1667, 0.3819], ["N", 0.8333, 0.5, 0.3819], ["N", 0.0, 0.8333, 0.3819], ["N", 1.0, 0.3333, 0.3819], ["H", 0.3333, 1.0, 0.359], ["H", 0.1667, 0.1667, 0.359], ["H", 0.3333, 0.5, 0.359], ["H", 0.5, 0.8333, 0.359], ["H", 0.6667, 0.6667, 0.359], ["H", 0.6667, 0.1667, 0.359], ["H", 0.8333, 0.5, 0.359], ["H", 0.0, 0.8333, 0.359], ["H", 1.0, 0.3333, 0.359], ["Ga", 0.9995, 0.4985, 0.9971], ["Ga", 0.1744, 0.8341, 0.9986], ["Ga", 0.0043, 0.9957, 0.9996], ["Ga", 0.171, 0.3332, 0.0009], ["Ga", 0.3376, 0.6662, 0.9986], ["Ga", 0.3358, 0.1605, 0.9993], ["Ga", 0.5031, 0.4998, 0.0088], ["Ga", 0.6754, 0.8315, 0.9991], ["Ga", 0.5038, 0.9992, 0.9971], ["Ga", 0.6692, 0.3303, 0.0019], ["Ga", 0.8344, 0.6575, 0.9999], ["Ga", 0.8361, 0.1655, 0.0002], ["N", 0.1693, 0.6634, 0.0129], ["N", 0.3391, 0.9985, 0.0148], ["N", 0.1709, 0.1645, 0.0137], ["N", 0.3366, 0.5012, 0.0153], ["N", 0.5058, 0.8324, 0.0124], ["N", 0.5, 0.3306, 0.0148], ["N", 0.6717, 0.6652, 0.0153], ["N", 0.8382, 0.9985, 0.0143], ["N", 0.6672, 0.1626, 0.0143], ["N", 0.8349, 0.495, 0.0155], ["N", 0.0023, 0.8274, 0.0133], ["N", 0.0036, 0.3348, 0.0139], ["Ga", 0.1663, 0.666, 0.0571], ["Ga", 0.3342, 0.9991, 0.0579], ["Ga", 0.1672, 0.166, 0.0578], ["Ga", 0.3318, 0.5006, 0.0594], ["Ga", 0.5007, 0.8338, 0.057], ["Ga", 0.4996, 0.3308, 0.0593], ["Ga", 0.6696, 0.6689, 0.0593], ["Ga", 0.8342, 0.0001, 0.0579], ["Ga", 0.6662, 0.1649, 0.058], ["Ga", 0.8345, 0.4998, 0.0584], ["Ga", 0.001, 0.8327, 0.0576], ["Ga", 0.9999, 0.3343, 0.0577], ["N", 0.0, 0.5, 0.0726], ["N", 0.1667, 0.8333, 0.0726], ["N", 0.0, 0.0, 0.0726], ["N", 0.1667, 0.3333, 0.0726], ["N", 0.3333, 0.6667, 0.0726], ["N", 0.3333, 0.1667, 0.0726], ["N", 0.5, 0.5, 0.0726], ["N", 0.6667, 0.8333, 0.0726], ["N", 0.5, 0.0, 0.0726], ["N", 0.6667, 0.3333, 0.0726], ["N", 0.8333, 0.6667, 0.0726], ["N", 0.8333, 0.1667, 0.0726], ["Ga", 0.0, 0.5, 0.1165], ["Ga", 0.1667, 0.8333, 0.1165], ["Ga", 0.0, 0.0, 0.1165], ["Ga", 0.1667, 0.3333, 0.1165], ["Ga", 0.3333, 0.6667, 0.1165], ["Ga", 0.3333, 0.1667, 0.1165], ["Ga", 0.5, 0.5, 0.1165], ["Ga", 0.6667, 0.8333, 0.1165], ["Ga", 0.5, 0.0, 0.1165], ["Ga", 0.6667, 0.3333, 0.1165], ["Ga", 0.8333, 0.6667, 0.1165], ["Ga", 0.8333, 0.1667, 0.1165], ["N", 0.1667, 0.6667, 0.1309], ["N", 0.3333, 1.0, 0.1309], ["N", 0.1667, 0.1667, 0.1309], ["N", 0.3333, 0.5, 0.1309], ["N", 0.5, 0.8333, 0.1309], ["N", 0.5, 0.3333, 0.1309], ["N", 0.6667, 0.6667, 0.1309], ["N", 0.8333, 1.0, 0.1309], ["N", 0.6667, 0.1667, 0.1309], ["N", 0.8333, 0.5, 0.1309], ["N", 0.0, 0.8333, 0.1309], ["N", 1.0, 0.3333, 0.1309], ["Ga", 0.1667, 0.6667, 0.1747], ["Ga", 0.3333, 1.0, 0.1747], ["Ga", 0.1667, 0.1667, 0.1747], ["Ga", 0.3333, 0.5, 0.1747], ["Ga", 0.5, 0.8333, 0.1747], ["Ga", 0.5, 0.3333, 0.1747], ["Ga", 0.6667, 0.6667, 0.1747], ["Ga", 0.8333, 1.0, 0.1747], ["Ga", 0.6667, 0.1667, 0.1747], ["Ga", 0.8333, 0.5, 0.1747], ["Ga", 0.0, 0.8333, 0.1747], ["Ga", 1.0, 0.3333, 0.1747], ["N", 0.0, 0.5, 0.1891], ["N", 0.1667, 0.8333, 0.1891], ["N", 0.0, 0.0, 0.1891], ["N", 0.1667, 0.3333, 0.1891], ["N", 0.3333, 0.6667, 0.1891], ["N", 0.3333, 0.1667, 0.1891], ["N", 0.5, 0.5, 0.1891], ["N", 0.6667, 0.8333, 0.1891], ["N", 0.5, 0.0, 0.1891], ["N", 0.6667, 0.3333, 0.1891], ["N", 0.8333, 0.6667, 0.1891], ["N", 0.8333, 0.1667, 0.1891], ["Ga", 0.0, 0.5, 0.233], ["Ga", 0.1667, 0.8333, 0.233], ["Ga", 0.0, 0.0, 0.233], ["Ga", 0.1667, 0.3333, 0.233], ["Ga", 0.3333, 0.6667, 0.233], ["Ga", 0.3333, 0.1667, 0.233], ["Ga", 0.5, 0.5, 0.233], ["Ga", 0.6667, 0.8333, 0.233], ["Ga", 0.5, 0.0, 0.233], ["Ga", 0.6667, 0.3333, 0.233], ["Ga", 0.8333, 0.6667, 0.233], ["Ga", 0.8333, 0.1667, 0.233], ["N", 0.1667, 0.6667, 0.2474], ["N", 0.3333, 1.0, 0.2474], ["N", 0.1667, 0.1667, 0.2474], ["N", 0.3333, 0.5, 0.2474], ["N", 0.5, 0.8333, 0.2474], ["N", 0.5, 0.3333, 0.2474], ["N", 0.6667, 0.6667, 0.2474], ["N", 0.8333, 1.0, 0.2474], ["N", 0.6667, 0.1667, 0.2474], ["N", 0.8333, 0.5, 0.2474], ["N", 0.0, 0.8333, 0.2474], ["N", 1.0, 0.3333, 0.2474], ["H", 0.3333, 1.0, 0.2702], ["H", 0.1667, 0.1667, 0.2702], ["H", 0.3333, 0.5, 0.2702], ["H", 0.5, 0.8333, 0.2702], ["H", 0.6667, 0.6667, 0.2702], ["H", 0.6667, 0.1667, 0.2702], ["H", 0.8333, 0.5, 0.2702], ["H", 0.0, 0.8333, 0.2702], ["H", 1.0, 0.3333, 0.2702], ["Tb", 0.5511, 0.83, 0.9285], ["Tb", 0.0029, 0.3042, 0.7009], ["O", 0.3943, 0.6475, 0.7653], ["O", 0.5067, 0.5115, 0.6675], ["O", 0.1718, 0.5001, 0.7285], ["O", 0.4984, 0.9997, 0.6717], ["Be", 0.4199, 0.6579, 0.8792], ["O", 0.9438, 0.8553, 0.706], ["O", 0.8098, 0.0606, 0.7692], ["O", 0.6634, 0.3387, 0.9603], ["Be", 0.5108, 0.2856, 0.9462], ["O", 0.5664, 0.6884, 0.8905], ["O", 0.6385, 0.8011, 0.7443], ["O", 0.6576, 0.3667, 0.6681], ["O", 0.3392, 0.0007, 0.9085], ["O", 0.9735, 0.5137, 0.9567], ["O", 0.7067, 0.8617, 0.6742], ["Tb", 0.8687, 0.8087, 0.9323], ["Tb", 0.0484, 0.7856, 0.8531], ["Be", 0.8215, 0.5045, 0.6812], ["O", 0.3379, 0.6448, 0.9568], ["O", 0.6397, 0.017, 0.8991], ["O", 0.172, 0.3231, 0.6707], ["Tb", 0.6253, 0.1935, 0.7018], ["Be", 0.6314, 0.3841, 0.8926], ["O", 0.6515, 0.0088, 0.7152], ["O", 0.1926, 0.7388, 0.8246], ["Be", 0.2114, 0.2355, 0.7462], ["O", 0.5612, 0.9673, 0.775], ["Be", 0.9186, 0.5266, 0.8914], ["O", 0.9486, 0.4583, 0.8644], ["Be", 0.8206, 0.4943, 0.9469], ["O", 0.3211, 0.386, 0.7528], ["O", 0.1461, 0.3061, 0.8283], ["Be", 0.357, 0.1909, 0.7089], ["Tb", 0.767, 0.6484, 0.7974], ["O", 0.1423, 0.9109, 0.7634], ["O", 0.1735, 0.4928, 0.9143], ["O", 0.8857, 0.8819, 0.8024], ["Tb", 0.2198, 0.1384, 0.8134], ["Be", 0.0669, 0.5122, 0.7534], ["Tb", 0.465, 0.9817, 0.8716], ["Tb", 0.0829, 0.3682, 0.8755], ["O", 0.7952, 0.4682, 0.7707], ["Tb", 0.3573, 0.687, 0.8142], ["O", 0.5993, 0.24, 0.8701], ["Be", 0.1994, 0.1968, 0.6797], ["O", 0.0465, 0.6407, 0.7405], ["Be", 0.0627, 0.6133, 0.8104], ["Be", 0.2953, 0.3994, 0.8416], ["Be", 0.9861, 0.7847, 0.6816], ["O", 0.0204, 0.6867, 0.8971], ["O", 0.4445, 0.5869, 0.715], ["Be", 0.7977, 0.0651, 0.8877], ["O", 0.1551, 0.2252, 0.8957], ["O", 0.6415, 0.4997, 0.8678], ["Tb", 0.0153, 0.1683, 0.9341], ["O", 0.3747, 0.7609, 0.8944], ["Be", 0.6719, 0.649, 0.8767], ["O", 0.5066, 0.9993, 0.955], ["Be", 0.6653, 0.9573, 0.7489], ["Be", 0.4587, 0.4661, 0.7329], ["Be", 0.7684, 0.0164, 0.6919], ["Be", 0.4678, 0.7286, 0.7343], ["Tb", 0.3657, 0.9753, 0.7603], ["O", 0.8773, 0.7195, 0.7536], ["O", 0.329, 0.5448, 0.8537], ["Be", 0.2415, 0.4884, 0.9436], ["O", 0.3868, 0.1506, 0.7867], ["Tb", 0.7638, 0.3709, 0.8359], ["O", 0.377, 0.1572, 0.9591], ["Be", 0.507, 0.9186, 0.6988], ["Be", 0.5536, 0.6702, 0.7706], ["Tb", 0.5551, 0.3384, 0.7668], ["Tb", 0.7208, 0.2108, 0.9269], ["Be", 0.3012, 0.5142, 0.7452], ["O", 0.8393, 0.1692, 0.9594], ["O", 0.5052, 0.3299, 0.9148], ["O", 0.0107, 0.9894, 0.9582], ["O", 0.8497, 0.9678, 0.9072], ["Tb", 0.1887, 0.6733, 0.6982], ["O", 0.8318, 0.7696, 0.8728], ["O", 0.4873, 0.3558, 0.7152], ["O", 0.5898, 0.5554, 0.756], ["O", 0.6928, 0.8086, 0.9587], ["Tb", 0.7145, 0.683, 0.7097], ["O", 0.3598, 0.2228, 0.6697], ["Be", 0.8653, 0.5709, 0.7432], ["O", 0.6626, 0.2166, 0.7526], ["O", 0.3755, 0.3198, 0.8448], ["Tb", 0.3168, 0.1778, 0.8899], ["O", 0.2038, 0.0107, 0.8513], ["O", 0.2191, 0.8603, 0.9586], ["O", 0.0916, 0.5137, 0.7897], ["O", 0.5901, 0.7013, 0.8047], ["O", 0.9252, 0.6145, 0.8203], ["O", 0.503, 0.8759, 0.8352], ["O", 0.7835, 0.5111, 0.714], ["O", 0.3948, 0.8101, 0.72], ["Tb", 0.9445, 0.9564, 0.7563], ["Tb", 0.9955, 0.2742, 0.7905], ["Be", 0.9867, 0.0007, 0.6941], ["O", 0.8932, 0.2209, 0.8994], ["Be", 0.3549, 0.003, 0.9444], ["O", 0.786, 0.4429, 0.9111], ["O", 0.1055, 0.1637, 0.772], ["O", 0.4152, 0.0989, 0.7211], ["O", 0.6105, 0.4216, 0.8132], ["O", 0.8191, 0.0142, 0.8552], ["Be", 0.8054, 0.3455, 0.7593], ["Be", 0.4068, 0.5622, 0.6816], ["Be", 0.5079, 0.3733, 0.6794], ["O", 0.3281, 0.6329, 0.6683], ["Tb", 0.7075, 0.9294, 0.8138], ["O", 0.9364, 0.35, 0.747], ["O", 0.7796, 0.2218, 0.8057], ["O", 0.2043, 0.1685, 0.7155], ["O", 0.1896, 0.3497, 0.9602], ["O", 0.9683, 0.4846, 0.6737], ["Be", 0.5361, 0.4121, 0.8426], ["O", 0.0737, 0.05, 0.6658], ["O", 0.917, 0.0726, 0.7101], ["Tb", 0.1843, 0.6952, 0.9261], ["O", 0.8107, 0.168, 0.6722], ["Be", 0.8407, 0.9128, 0.8748], ["Be", 0.6909, 0.123, 0.7774], ["Be", 0.0389, 0.7678, 0.7536], ["O", 0.129, 0.8055, 0.6715], ["O", 0.8113, 0.6248, 0.959], ["O", 0.8477, 0.6572, 0.6678]]}, "structure_after_r2scan": {"lattice_angstrom": [[9.567, 5.524, 0.0], [-9.567, 5.524, 0.0], [0.0, 0.0, 44.587]], "sites_fractional": [["Ga", 0.9951, 0.499, 0.6314], ["Ga", 0.1621, 0.8344, 0.6306], ["Ga", 0.0071, 0.0102, 0.6272], ["Ga", 0.1684, 0.3361, 0.629], ["Ga", 0.3337, 0.6659, 0.6279], ["Ga", 0.3354, 0.1719, 0.6286], ["Ga", 0.5016, 0.5051, 0.626], ["Ga", 0.6731, 0.8398, 0.6331], ["Ga", 0.4975, 0.9984, 0.6307], ["Ga", 0.6642, 0.3372, 0.6271], ["Ga", 0.8327, 0.6678, 0.627], ["Ga", 0.8285, 0.1685, 0.6307], ["N", 0.164, 0.667, 0.6162], ["N", 0.3307, 0.0005, 0.6164], ["N", 0.1729, 0.1746, 0.613], ["N", 0.3325, 0.5004, 0.6134], ["N", 0.5034, 0.8349, 0.6161], ["N", 0.4997, 0.3368, 0.6131], ["N", 0.6691, 0.6741, 0.6148], ["N", 0.8354, 0.0056, 0.6158], ["N", 0.6626, 0.1675, 0.6153], ["N", 0.8342, 0.5013, 0.614], ["N", 0.9995, 0.8374, 0.6145], ["N", 0.9984, 0.3348, 0.6163], ["Ga", 0.1657, 0.6664, 0.5718], ["Ga", 0.333, 0.9999, 0.5718], ["Ga", 0.168, 0.1683, 0.5703], ["Ga", 0.3325, 0.4994, 0.5703], ["Ga", 0.5015, 0.8339, 0.5719], ["Ga", 0.4996, 0.3334, 0.5701], ["Ga", 0.6674, 0.6689, 0.571], ["Ga", 0.8329, 0.0005, 0.5718], ["Ga", 0.6661, 0.1663, 0.5714], ["Ga", 0.8341, 0.5, 0.5706], ["Ga", 0.0005, 0.8342, 0.5709], ["Ga", 0.9996, 0.3335, 0.5719], ["N", 0.0, 0.5, 0.5567], ["N", 0.1667, 0.8333, 0.5567], ["N", 0.0, 0.0, 0.5567], ["N", 0.1667, 0.3333, 0.5567], ["N", 0.3333, 0.6667, 0.5567], ["N", 0.3333, 0.1667, 0.5567], ["N", 0.5, 0.5, 0.5567], ["N", 0.6667, 0.8333, 0.5567], ["N", 0.5, 0.0, 0.5567], ["N", 0.6667, 0.3333, 0.5567], ["N", 0.8333, 0.6667, 0.5567], ["N", 0.8333, 0.1667, 0.5567], ["Ga", 0.0, 0.5, 0.5128], ["Ga", 0.1667, 0.8333, 0.5128], ["Ga", 0.0, 0.0, 0.5128], ["Ga", 0.1667, 0.3333, 0.5128], ["Ga", 0.3333, 0.6667, 0.5128], ["Ga", 0.3333, 0.1667, 0.5128], ["Ga", 0.5, 0.5, 0.5128], ["Ga", 0.6667, 0.8333, 0.5128], ["Ga", 0.5, 0.0, 0.5128], ["Ga", 0.6667, 0.3333, 0.5128], ["Ga", 0.8333, 0.6667, 0.5128], ["Ga", 0.8333, 0.1667, 0.5128], ["N", 0.1667, 0.6667, 0.4984], ["N", 0.3333, 1.0, 0.4984], ["N", 0.1667, 0.1667, 0.4984], ["N", 0.3333, 0.5, 0.4984], ["N", 0.5, 0.8333, 0.4984], ["N", 0.5, 0.3333, 0.4984], ["N", 0.6667, 0.6667, 0.4984], ["N", 0.8333, 1.0, 0.4984], ["N", 0.6667, 0.1667, 0.4984], ["N", 0.8333, 0.5, 0.4984], ["N", 0.0, 0.8333, 0.4984], ["N", 1.0, 0.3333, 0.4984], ["Ga", 0.1667, 0.6667, 0.4545], ["Ga", 0.3333, 1.0, 0.4545], ["Ga", 0.1667, 0.1667, 0.4545], ["Ga", 0.3333, 0.5, 0.4545], ["Ga", 0.5, 0.8333, 0.4545], ["Ga", 0.5, 0.3333, 0.4545], ["Ga", 0.6667, 0.6667, 0.4545], ["Ga", 0.8333, 1.0, 0.4545], ["Ga", 0.6667, 0.1667, 0.4545], ["Ga", 0.8333, 0.5, 0.4545], ["Ga", 0.0, 0.8333, 0.4545], ["Ga", 1.0, 0.3333, 0.4545], ["N", 0.0, 0.5, 0.4402], ["N", 0.1667, 0.8333, 0.4402], ["N", 0.0, 0.0, 0.4402], ["N", 0.1667, 0.3333, 0.4402], ["N", 0.3333, 0.6667, 0.4402], ["N", 0.3333, 0.1667, 0.4402], ["N", 0.5, 0.5, 0.4402], ["N", 0.6667, 0.8333, 0.4402], ["N", 0.5, 0.0, 0.4402], ["N", 0.6667, 0.3333, 0.4402], ["N", 0.8333, 0.6667, 0.4402], ["N", 0.8333, 0.1667, 0.4402], ["Ga", 0.0, 0.5, 0.3963], ["Ga", 0.1667, 0.8333, 0.3963], ["Ga", 0.0, 0.0, 0.3963], ["Ga", 0.1667, 0.3333, 0.3963], ["Ga", 0.3333, 0.6667, 0.3963], ["Ga", 0.3333, 0.1667, 0.3963], ["Ga", 0.5, 0.5, 0.3963], ["Ga", 0.6667, 0.8333, 0.3963], ["Ga", 0.5, 0.0, 0.3963], ["Ga", 0.6667, 0.3333, 0.3963], ["Ga", 0.8333, 0.6667, 0.3963], ["Ga", 0.8333, 0.1667, 0.3963], ["N", 0.1667, 0.6667, 0.3819], ["N", 0.3333, 1.0, 0.3819], ["N", 0.1667, 0.1667, 0.3819], ["N", 0.3333, 0.5, 0.3819], ["N", 0.5, 0.8333, 0.3819], ["N", 0.5, 0.3333, 0.3819], ["N", 0.6667, 0.6667, 0.3819], ["N", 0.8333, 1.0, 0.3819], ["N", 0.6667, 0.1667, 0.3819], ["N", 0.8333, 0.5, 0.3819], ["N", 0.0, 0.8333, 0.3819], ["N", 1.0, 0.3333, 0.3819], ["H", 0.3333, 1.0, 0.359], ["H", 0.1667, 0.1667, 0.359], ["H", 0.3333, 0.5, 0.359], ["H", 0.5, 0.8333, 0.359], ["H", 0.6667, 0.6667, 0.359], ["H", 0.6667, 0.1667, 0.359], ["H", 0.8333, 0.5, 0.359], ["H", 0.0, 0.8333, 0.359], ["H", 1.0, 0.3333, 0.359], ["Ga", 0.9956, 0.4982, 0.9973], ["Ga", 0.1714, 0.8334, 0.9994], ["Ga", 0.999, 0.994, 0.999], ["Ga", 0.1673, 0.3317, 0.0008], ["Ga", 0.3327, 0.6643, 0.9983], ["Ga", 0.3326, 0.16, 0.9999], ["Ga", 0.5013, 0.5004, 0.0083], ["Ga", 0.6688, 0.8297, 0.9991], ["Ga", 0.5001, 0.9986, 0.9974], ["Ga", 0.6663, 0.3306, 0.0024], ["Ga", 0.8319, 0.6577, 0.0001], ["Ga", 0.8309, 0.1649, 0.0004], ["N", 0.1658, 0.6625, 0.0133], ["N", 0.3365, 0.9983, 0.0152], ["N", 0.1665, 0.1625, 0.0136], ["N", 0.3338, 0.4998, 0.0151], ["N", 0.5005, 0.831, 0.0126], ["N", 0.4972, 0.3308, 0.0151], ["N", 0.6696, 0.6654, 0.0156], ["N", 0.8338, 0.9975, 0.0141], ["N", 0.6633, 0.1625, 0.0147], ["N", 0.8323, 0.4953, 0.0158], ["N", 0.9998, 0.8279, 0.0134], ["N", 0.0, 0.3337, 0.0139], ["Ga", 0.1659, 0.6658, 0.0572], ["Ga", 0.3342, 0.9993, 0.0581], ["Ga", 0.1664, 0.1656, 0.0577], ["Ga", 0.3316, 0.5005, 0.0591], ["Ga", 0.4999, 0.8336, 0.057], ["Ga", 0.4994, 0.3311, 0.0592], ["Ga", 0.6692, 0.6688, 0.0592], ["Ga", 0.8338, 0.0, 0.0577], ["Ga", 0.6657, 0.1649, 0.0581], ["Ga", 0.8343, 0.4999, 0.0586], ["Ga", 0.0006, 0.833, 0.0575], ["Ga", 0.9993, 0.3341, 0.0576], ["N", 0.0, 0.5, 0.0726], ["N", 0.1667, 0.8333, 0.0726], ["N", 0.0, 0.0, 0.0726], ["N", 0.1667, 0.3333, 0.0726], ["N", 0.3333, 0.6667, 0.0726], ["N", 0.3333, 0.1667, 0.0726], ["N", 0.5, 0.5, 0.0726], ["N", 0.6667, 0.8333, 0.0726], ["N", 0.5, 0.0, 0.0726], ["N", 0.6667, 0.3333, 0.0726], ["N", 0.8333, 0.6667, 0.0726], ["N", 0.8333, 0.1667, 0.0726], ["Ga", 0.0, 0.5, 0.1165], ["Ga", 0.1667, 0.8333, 0.1165], ["Ga", 0.0, 0.0, 0.1165], ["Ga", 0.1667, 0.3333, 0.1165], ["Ga", 0.3333, 0.6667, 0.1165], ["Ga", 0.3333, 0.1667, 0.1165], ["Ga", 0.5, 0.5, 0.1165], ["Ga", 0.6667, 0.8333, 0.1165], ["Ga", 0.5, 0.0, 0.1165], ["Ga", 0.6667, 0.3333, 0.1165], ["Ga", 0.8333, 0.6667, 0.1165], ["Ga", 0.8333, 0.1667, 0.1165], ["N", 0.1667, 0.6667, 0.1309], ["N", 0.3333, 1.0, 0.1309], ["N", 0.1667, 0.1667, 0.1309], ["N", 0.3333, 0.5, 0.1309], ["N", 0.5, 0.8333, 0.1309], ["N", 0.5, 0.3333, 0.1309], ["N", 0.6667, 0.6667, 0.1309], ["N", 0.8333, 1.0, 0.1309], ["N", 0.6667, 0.1667, 0.1309], ["N", 0.8333, 0.5, 0.1309], ["N", 0.0, 0.8333, 0.1309], ["N", 1.0, 0.3333, 0.1309], ["Ga", 0.1667, 0.6667, 0.1747], ["Ga", 0.3333, 1.0, 0.1747], ["Ga", 0.1667, 0.1667, 0.1747], ["Ga", 0.3333, 0.5, 0.1747], ["Ga", 0.5, 0.8333, 0.1747], ["Ga", 0.5, 0.3333, 0.1747], ["Ga", 0.6667, 0.6667, 0.1747], ["Ga", 0.8333, 1.0, 0.1747], ["Ga", 0.6667, 0.1667, 0.1747], ["Ga", 0.8333, 0.5, 0.1747], ["Ga", 0.0, 0.8333, 0.1747], ["Ga", 1.0, 0.3333, 0.1747], ["N", 0.0, 0.5, 0.1891], ["N", 0.1667, 0.8333, 0.1891], ["N", 0.0, 0.0, 0.1891], ["N", 0.1667, 0.3333, 0.1891], ["N", 0.3333, 0.6667, 0.1891], ["N", 0.3333, 0.1667, 0.1891], ["N", 0.5, 0.5, 0.1891], ["N", 0.6667, 0.8333, 0.1891], ["N", 0.5, 0.0, 0.1891], ["N", 0.6667, 0.3333, 0.1891], ["N", 0.8333, 0.6667, 0.1891], ["N", 0.8333, 0.1667, 0.1891], ["Ga", 0.0, 0.5, 0.233], ["Ga", 0.1667, 0.8333, 0.233], ["Ga", 0.0, 0.0, 0.233], ["Ga", 0.1667, 0.3333, 0.233], ["Ga", 0.3333, 0.6667, 0.233], ["Ga", 0.3333, 0.1667, 0.233], ["Ga", 0.5, 0.5, 0.233], ["Ga", 0.6667, 0.8333, 0.233], ["Ga", 0.5, 0.0, 0.233], ["Ga", 0.6667, 0.3333, 0.233], ["Ga", 0.8333, 0.6667, 0.233], ["Ga", 0.8333, 0.1667, 0.233], ["N", 0.1667, 0.6667, 0.2474], ["N", 0.3333, 1.0, 0.2474], ["N", 0.1667, 0.1667, 0.2474], ["N", 0.3333, 0.5, 0.2474], ["N", 0.5, 0.8333, 0.2474], ["N", 0.5, 0.3333, 0.2474], ["N", 0.6667, 0.6667, 0.2474], ["N", 0.8333, 1.0, 0.2474], ["N", 0.6667, 0.1667, 0.2474], ["N", 0.8333, 0.5, 0.2474], ["N", 0.0, 0.8333, 0.2474], ["N", 1.0, 0.3333, 0.2474], ["H", 0.3333, 1.0, 0.2702], ["H", 0.1667, 0.1667, 0.2702], ["H", 0.3333, 0.5, 0.2702], ["H", 0.5, 0.8333, 0.2702], ["H", 0.6667, 0.6667, 0.2702], ["H", 0.6667, 0.1667, 0.2702], ["H", 0.8333, 0.5, 0.2702], ["H", 0.0, 0.8333, 0.2702], ["H", 1.0, 0.3333, 0.2702], ["Tb", 0.5506, 0.8435, 0.926], ["Tb", 0.9977, 0.3007, 0.701], ["O", 0.3864, 0.644, 0.765], ["O", 0.503, 0.5114, 0.6678], ["O", 0.1647, 0.4973, 0.729], ["O", 0.4931, 0.9964, 0.6716], ["Be", 0.4053, 0.6509, 0.8799], ["O", 0.94, 0.8534, 0.7066], ["O", 0.8027, 0.0548, 0.7686], ["O", 0.6579, 0.3431, 0.9612], ["Be", 0.5054, 0.2876, 0.9472], ["O", 0.5538, 0.689, 0.8912], ["O", 0.6305, 0.7967, 0.7441], ["O", 0.653, 0.3666, 0.6681], ["O", 0.3264, 0.9952, 0.9099], ["O", 0.9674, 0.5144, 0.9571], ["O", 0.7021, 0.8598, 0.6743], ["Tb", 0.8444, 0.8018, 0.9318], ["Tb", 0.0313, 0.7856, 0.8535], ["Be", 0.8165, 0.5017, 0.6817], ["O", 0.3221, 0.6382, 0.957], ["O", 0.6126, 0.0279, 0.8949], ["O", 0.1707, 0.3238, 0.6708], ["Tb", 0.6195, 0.192, 0.7015], ["Be", 0.6256, 0.3939, 0.8918], ["O", 0.6459, 0.006, 0.7151], ["O", 0.1861, 0.7324, 0.8288], ["Be", 0.2056, 0.2314, 0.7463], ["O", 0.5553, 0.9638, 0.775], ["Be", 0.9079, 0.5225, 0.8907], ["O", 0.9371, 0.4528, 0.864], ["Be", 0.8146, 0.4946, 0.947], ["O", 0.3145, 0.382, 0.753], ["O", 0.1413, 0.3031, 0.828], ["Be", 0.351, 0.1898, 0.7084], ["Tb", 0.7528, 0.6418, 0.7981], ["O", 0.1337, 0.9037, 0.7653], ["O", 0.1591, 0.4836, 0.9143], ["O", 0.8799, 0.8791, 0.8042], ["Tb", 0.2148, 0.132, 0.8143], ["Be", 0.0601, 0.51, 0.754], ["Tb", 0.4162, 0.9549, 0.8679], ["Tb", 0.0704, 0.3609, 0.8747], ["O", 0.7881, 0.462, 0.772], ["Tb", 0.3451, 0.6719, 0.8144], ["O", 0.5758, 0.2657, 0.8641], ["Be", 0.1945, 0.1954, 0.6794], ["O", 0.0385, 0.6367, 0.7412], ["Be", 0.059, 0.6132, 0.8124], ["Be", 0.2898, 0.3925, 0.8425], ["Be", 0.9814, 0.7843, 0.6818], ["O", 0.0081, 0.6823, 0.8966], ["O", 0.4345, 0.5814, 0.7152], ["Be", 0.7713, 0.0679, 0.8864], ["O", 0.1338, 0.2077, 0.8951], ["O", 0.6333, 0.5083, 0.8683], ["Tb", 0.9975, 0.1671, 0.934], ["O", 0.3584, 0.7547, 0.894], ["Be", 0.6585, 0.6514, 0.8769], ["O", 0.5004, 0.0007, 0.9554], ["Be", 0.6587, 0.9526, 0.7486], ["Be", 0.4515, 0.4623, 0.733], ["Be", 0.7634, 0.0141, 0.6918], ["Be", 0.4599, 0.7252, 0.7342], ["Tb", 0.3592, 0.9706, 0.7599], ["O", 0.8678, 0.7132, 0.7541], ["O", 0.3186, 0.5357, 0.855], ["Be", 0.2286, 0.4839, 0.9437], ["O", 0.3809, 0.1442, 0.7874], ["Tb", 0.7619, 0.3716, 0.8324], ["O", 0.372, 0.1576, 0.9597], ["Be", 0.5029, 0.9154, 0.6986], ["Be", 0.545, 0.6673, 0.7703], ["Tb", 0.5467, 0.3339, 0.767], ["Tb", 0.7021, 0.2092, 0.9268], ["Be", 0.2952, 0.511, 0.7448], ["O", 0.8217, 0.1668, 0.9598], ["O", 0.5028, 0.327, 0.9154], ["O", 0.991, 0.9843, 0.9576], ["O", 0.8009, 0.9588, 0.9093], ["Tb", 0.1825, 0.6702, 0.6984], ["O", 0.8214, 0.7768, 0.8758], ["O", 0.4814, 0.3543, 0.7149], ["O", 0.5825, 0.5524, 0.7559], ["O", 0.6713, 0.7977, 0.9591], ["Tb", 0.7072, 0.678, 0.71], ["O", 0.3552, 0.2216, 0.6697], ["Be", 0.8582, 0.5657, 0.744], ["O", 0.6561, 0.2126, 0.7523], ["O", 0.3643, 0.3088, 0.8462], ["Tb", 0.3097, 0.1756, 0.8909], ["O", 0.2157, 0.003, 0.8521], ["O", 0.2135, 0.8592, 0.9596], ["O", 0.0867, 0.5143, 0.7908], ["O", 0.5802, 0.6982, 0.8043], ["O", 0.9197, 0.6146, 0.8203], ["O", 0.4903, 0.8629, 0.8351], ["O", 0.7773, 0.5026, 0.7148], ["O", 0.3897, 0.8082, 0.7199], ["Tb", 0.9365, 0.9513, 0.757], ["Tb", 0.991, 0.2699, 0.7903], ["Be", 0.983, 0.9994, 0.6948], ["O", 0.8757, 0.2189, 0.8995], ["Be", 0.3465, 0.0008, 0.9452], ["O", 0.7773, 0.4416, 0.911], ["O", 0.1008, 0.1587, 0.7721], ["O", 0.4076, 0.097, 0.7208], ["O", 0.5994, 0.4158, 0.8135], ["O", 0.8069, 0.0165, 0.8559], ["Be", 0.7982, 0.3416, 0.7588], ["Be", 0.3994, 0.5577, 0.6816], ["Be", 0.5027, 0.3724, 0.6792], ["O", 0.323, 0.6307, 0.6684], ["Tb", 0.6968, 0.9275, 0.8138], ["O", 0.9304, 0.3477, 0.7473], ["O", 0.7728, 0.2116, 0.8052], ["O", 0.198, 0.1669, 0.7153], ["O", 0.1779, 0.3442, 0.9601], ["O", 0.9632, 0.482, 0.6738], ["Be", 0.5312, 0.3777, 0.8462], ["O", 0.0675, 0.0491, 0.6661], ["O", 0.9109, 0.07, 0.7103], ["Tb", 0.1724, 0.6923, 0.9265], ["O", 0.8048, 0.1653, 0.6722], ["Be", 0.8162, 0.913, 0.8769], ["Be", 0.686, 0.1182, 0.7765], ["Be", 0.0301, 0.7623, 0.7546], ["O", 0.1239, 0.8048, 0.6717], ["O", 0.8063, 0.6258, 0.9595], ["O", 0.8433, 0.6551, 0.6685]]}, "definitions": "The barrier for holes is the channel's valence edge less the insulator's, and that for electrons is the insulator's conduction edge less the channel's. By our own rule, the glass's valence edge passes over one filled level for every 20 anions, which in oxides usually puts it 0.2 to 0.7 eV under the highest, and with nitrogen can put it further. Its conduction edge passes over up to as many empty levels that are spread over fewer than ten atoms.", "run_times": ["r²SCAN and HSE06 on the channel's crystal in our DFT code (4 atoms): 11 s on 16 vCPUs (Intel Xeon).", "melt, quench and vibrations of the glass with PET-MAD, 6 runs (121 atoms): 1,075 to 2,117 s each on 4 vCPUs (Intel Xeon).", "r²SCAN relaxation of the glass in our DFT code, 6 runs (121 atoms): 95 to 369 s each on 16 vCPUs (AMD EPYC, Intel Xeon).", "levels of the glass in our DFT code, once with HSE06 and twice with dielectric-dependent PBE0, 6 runs (121 atoms): 212 to 403 s each on 16 vCPUs (AMD EPYC, Intel Xeon).", "melt and quench of the insulator on the channel with PET-MAD, 10 runs (298 atoms): 808 to 1,877 s each on 16 vCPUs (AMD EPYC, Intel Xeon).", "r²SCAN relaxation of the stack in our DFT code, 10 runs (388 atoms): 282 to 616 s each on 16 vCPUs (AMD EPYC, Intel Xeon)."]}